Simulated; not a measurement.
{"formula": "MoFe4Pt", "space_group": "F-43m", "property": "Bader charges", "method": {"name": "r²SCAN, with Bader's analysis of the density", "program": "our DFT code", "known_error": "In our tests on over 100 crystals, our DFT code's and VASP's mean charges of an element differed by 0.01 e in the median, and by about 0.3 e at most, in perchlorates, where our DFT code's match a calculation with all the electrons."}, "notes": ["A Bader charge is not an oxidation state: in a salt it's usually smaller, and in an alloy it also counts how the atoms share the space.", "Our own script averages the atoms' charges, and gives any maximum of the density on a bond between two like atoms of a non-metal or metalloid to those atoms.", "Electrons between the atoms, as in an electride, count as an atom's unless the density has a maximum there.", "The values leave out spin–orbit coupling.", "The remaining notes are on the crystal's structure and ground state.", "r²SCAN puts the magnetic metals Cr, Fe and Co too low in energy beside many of their compounds, so one that has been made can seem unstable, most of all where that element is among its competing phases.", "r²SCAN can give a metal moments that are too large, or that the real one lacks, and can choose the wrong order."], "structure": {"cell": {"a": 6.743}, "sites": [["Mo", "4a", 0, 0, 0], ["Fe", "16e", 0.6257, 0.6257, 0.6257], ["Pt", "4c", 0.25, 0.25, 0.25]], "relaxed_in": "r²SCAN", "starting_structure": "a calculated one from the Alexandria database"}, "values": {"mean_charges_e": {"Mo": 0.68, "Fe": 0.09, "Pt": -1.05}, "mean_basin_volumes_Å3": {"Mo": 14.6, "Fe": 10.8, "Pt": 19.0}}, "ground_state": {"method": "r²SCAN", "program": "our DFT code", "energy_above_hull_meV_per_atom": 119, "magnetic_order": "ferrimagnetic"}, "run_times": {"this_property": ["Our DFT code, r²SCAN single point with Bader charges (6 atoms, 11×11×11 k-mesh, spin-polarised): 41 s on 4 vCPUs (AMD EPYC)."]}}